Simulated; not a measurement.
{"formula": "Hf2Pd2InBi", "space_group": "I-42d", "property": "surface energy and band edges", "of": {"face": "(0 0 1)", "terminations": ["2 Pd, with Hf2InBi at 1.60 Å beneath it as cut", "Hf2InBi, with 2 Pd at 1.60 Å beneath it as cut"]}, "method": {"name": "r²SCAN on a slab, with HSE06 for the band edges that are marked so", "program": "dft", "known_error": "In our tests on ten faces, ionisation energies were on average 0.4 eV off in HSE06 and 0.8 in r²SCAN, and up to 1.1 and 1.7 too low (MgO), and seven faces' affinities 0.3 and 0.4 eV off on average, and up to 0.9 and 1.2; the surface energy is untested."}, "notes": ["The band edges given are the crystal's own.", "The surface stress is rough: in our test on one face of a metal, it went from 0.8 to 1.9 N/m with the mesh and the thickness.", "The slab's two sides differ, so its energy and stress are their means, and any pair of numbers is in the order of the terminations.", "The slab is bare and stoichiometric. A learned potential (PET-OMat) chose its cut and starting positions, from which r²SCAN relaxed it, with its middle held. A reconstruction may have been missed.", "The remaining notes are on the crystal's structure and ground state.", "Without spin–orbit coupling, the gap in r²SCAN of a compound of Pb, Bi or Po can be far wider than the real one, as it is in PbTe and Bi₂Te₃."], "caution": "Some of these results are doubtful; see the notes after them.", "values": {"mean_surface_energy_J_per_m2": 1.7, "ionisation_energy_eV": [4.17, 4.17], "electron_affinity_eV": [3.78, 3.79], "ionisation_energy_hse06_eV": [4.13, 4.26], "electron_affinity_hse06_eV": [3.67, 3.81], "work_function_eV": [3.82, 3.83], "mean_tensile_surface_stress_averaged_over_directions_N_per_m": 1.9, "outer_atoms_move_out_from_slab_middle_A": [{"Pd": -0.13}, {"Hf": -0.13, "In": 0.13, "Bi": 0.21}]}, "structure": {"cell": {"a": 6.383, "c": 12.807}, "sites": [["Hf", "8c", 0, 0, 0.2441], ["Pd", "8d", 0.2478, 0.25, 0.125], ["In", "4a", 0, 0, 0], ["Bi", "4b", 0, 0, 0.5]], "relaxed_in": "r²SCAN", "starting_structure": "a calculated one from the Open Quantum Materials Database", "slab": {"atoms": 36, "thickness_A": 19.2, "surface_cell": {"a": 6.38, "b": 6.38, "gamma": 90.0}}}, "ground_state": {"method": "r²SCAN", "program": "dft", "energy_above_hull_meV_per_atom": 0, "magnetic_order": "none"}, "notes_on_the_results": {"notes": ["The slab has no gap, because its faces have states of their own or charge passes between them. Moments or a larger reconstruction could open a gap and lower the energy.", "HSE06 was run on a mesh that is coarse for a slab with no gap, so its band edges are less sure.", "The cut breaks 9.8 Hf–Pd (2.72 to 2.82 Å), 4.9 Hf–Bi (3.28 Å), 4.9 Hf–In (3.13 Å), 4.9 Pd–Bi (2.78 Å) and 4.9 Pd–In (2.76 Å) bonds per nm², for the two new faces together.", "The values leave out spin–orbit coupling, which takes the crystal's gap from 0.38 to 0.38 eV, and can move both band edges.", "Another cut of this face gives 1.61 J/m²."]}, "run_times": {"this_property": ["The learned potential PET-OMat, first guess at the structure, which DFT may not use (12 atoms): 12 s on 4 vCPUs (AMD EPYC).", "The learned potential PET-OMat, screening and relaxations of candidate slabs, 4 runs (at most 128 atoms): from 20 s (1 face) to 5.8 min (13 faces) on 16 vCPUs, summing to 7.4 min.", "r²SCAN single point, 19 runs: from 30 s (24 atoms, 20 k-points, cell with vacuum) to 6.3 min (60 atoms, 49 k-points, cell with vacuum) on 16 vCPUs (Intel Xeon), summing to 40 min.", "r²SCAN single point, 6 runs: from 79 s (12 atoms, 150 k-points) to 2.3 min (24 atoms, 60 k-points) on 4 vCPUs (Intel Xeon), summing to 10 min.", "r²SCAN relaxation in a fixed cell, 13 runs (cell with vacuum): from 37 s (36 atoms, 9 k-points, 4 steps) to 4.5 min (60 atoms, 25 k-points, 4 steps) on 16 vCPUs (Intel Xeon), summing to 25 min.", "r²SCAN single point with band energies, 2 runs (cell with vacuum): 97 s (36 atoms, 20 k-points, bands at 20 k-points) and 6.7 min (72 atoms, 10 k-points, bands at 14 k-points) on 16 vCPUs (Intel Xeon).", "r²SCAN single point with band energies (12 atoms, 75 k-points, bands at 1 k-point): 24 s on 4 vCPUs (Intel Xeon).", "HSE06 single point with band energies (12 atoms, 75 k-points, bands at 1 k-point): 41 s on 16 vCPUs (Intel Xeon).", "HSE06 single point, 5 runs (cell with vacuum): from 2.7 min (24 atoms, 9 k-points) to 13 min (48 atoms, 6 k-points) on 16 vCPUs (Intel Xeon), summing to 29 min.", "Together these used 30 vCPU-hours.", "These runs were for 5 cuts of its faces together."]}}